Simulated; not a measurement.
{"formula": "W2Rh4Pt3", "space_group": "C2/m", "property": "Bader charges", "method": {"name": "r²SCAN, with Bader's analysis of the density", "program": "our DFT code", "known_error": "In our tests on over 100 crystals, our DFT code's and VASP's mean charges of an element differed by 0.01 e in the median, and by about 0.3 e at most, in perchlorates, where our DFT code's match a calculation with all the electrons."}, "notes": ["Sites are numbered by element in the order of the structure's list, and are given only where an element's atoms differ by 0.05 e or more.", "A Bader charge is not an oxidation state: in a salt it's usually smaller, and in an alloy it also counts how the atoms share the space.", "Our own script averages the atoms' charges, and gives any maximum of the density on a bond between two like atoms of a non-metal or metalloid to those atoms.", "Electrons between the atoms, as in an electride, count as an atom's unless the density has a maximum there.", "The values leave out spin–orbit coupling."], "values": {"mean_charges_e": {"W": 1.14, "Rh": -0.15, "Pt": -0.56}, "charges_of_unlike_sites_e": {"Rh1": -0.19, "Rh2": -0.1, "Pt1": -0.52, "Pt2": -0.58}, "mean_basin_volumes_Å3": {"W": 12.7, "Rh": 14.4, "Pt": 16.4}}, "structure": {"cell": {"a": 11.712, "b": 3.904, "c": 6.093, "beta": 108.5}, "sites": [["W", "4i", 0.3365, 0, 0.997], ["Rh", "4i", 0.218, 0, 0.312], ["Rh", "4i", 0.4434, 0, 0.6764], ["Pt", "2a", 0, 0, 0], ["Pt", "4i", 0.1159, 0, 0.6696]], "relaxed_in": "r²SCAN", "starting_structure": "a calculated one from the Alexandria database"}, "ground_state": {"method": "r²SCAN", "program": "our DFT code", "energy_above_hull_meV_per_atom": 67, "magnetic_order": "none"}, "run_times": {"this_property": ["Our DFT code, r²SCAN single point with Bader charges (9 atoms, 720 k-points): 13 s on 16 vCPUs (AMD EPYC)."]}}